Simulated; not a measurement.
{"formula": "CdSbO2F", "space_group": "P2_1/m", "property": "phonon spectrum", "method": {"name": "harmonic phonons by finite displacements in r²SCAN+rVV10", "program": "Our DFT code for the forces and phonopy 4.13 for the interpolation, with our own scripts for the force constants and sums", "known_error": "In our tests of r²SCAN, 11 of 136 crystals with a measured structure had an imaginary mode, and in 7 crystals whose lowest mode was at 20i to 73i cm⁻¹, VASP's lay within 9 cm⁻¹ of it."}, "notes": ["The force constants are from frozen waves at 8 distinct wavevectors, on a superlattice that is at least 7 Å across.", "The LO–TO splitting is from Born charges and ε∞ found by perturbation theory in our DFT code with r²SCAN.", "The optical frequencies at Γ are without the shift of the longitudinal modes.", "The zone's boundary is listed only where a wave doubles the cell.", "The dispersion's lines are in the reciprocal axes of the conventional cell, and run from Γ up to the wave that doubles the primitive cell. A point with * is interpolated, which is least sure for the lowest branches, and can make a real mode imaginary. At ζ = 0 the longitudinal modes have their shift for that direction. On a superlattice under 10 Å across, a low mode with * can be off by half or more, as one was in our test of HfVGe.", "A negative frequency is an imaginary one.", "Wavevectors q are in the reciprocal axes of the conventional cell.", "The values leave out spin–orbit coupling.", "The remaining notes are on the crystal's structure and ground state.", "The gap in r²SCAN+rVV10 is typically 20 to 30% too narrow, by our tests."], "caution": "Some of these results are doubtful; see the notes after them.", "values": {"has_imaginary_modes": true, "most_imaginary_frequency_cm-1": -32, "most_imaginary_at": "q = (1/2, 0, 1/2)", "highest_frequency_cm-1": 685, "optical_frequencies_at_gamma_cm-1": [33, 68, 86, 86, 96, 109, 117, 120, 137, 145, 164, 179, 219, 255, 262, 318, 329, 359, 387, 404, 454, 465, 513, 568, 621, 649, 675], "highest_longitudinal_frequency_at_gamma_cm-1": 679, "frequencies_at_zone_boundary_cm-1": {"q = (1/2, 0, 1/2)": [-32, 45, 62, 71, 71, 74, 100, 106, 110, 115, 120, 132, 150, 162, 177, 217, 251, 256, 337, 368, 374, 387, 403, 436, 478, 568, 574, 625, 647, 672], "q = (1/2, 1/2, 1/2)": [-9, -9, 69, 69, 82, 82, 108, 108, 125, 125, 161, 161, 191, 191, 207, 207, 231, 231, 337, 337, 368, 368, 409, 409, 504, 504, 602, 602, 674, 674], "q = (1/2, 0, 0)": [6, 25, 31, 62, 68, 95, 99, 106, 110, 115, 126, 127, 139, 161, 165, 221, 252, 269, 331, 340, 370, 416, 416, 453, 466, 521, 567, 647, 656, 661], "q = (1/2, 1/2, 0)": [10, 10, 72, 72, 92, 92, 106, 106, 110, 110, 168, 168, 189, 189, 214, 214, 232, 232, 320, 320, 368, 368, 417, 417, 514, 514, 596, 596, 674, 674], "q = (0, 1/2, 0)": [29, 29, 79, 79, 95, 95, 113, 113, 125, 125, 166, 166, 193, 193, 209, 209, 232, 232, 313, 313, 369, 369, 418, 418, 513, 513, 598, 598, 677, 677], "q = (0, 1/2, 1/2)": [32, 32, 84, 84, 94, 94, 103, 103, 130, 130, 153, 153, 198, 198, 208, 208, 232, 232, 331, 331, 369, 369, 409, 409, 503, 503, 605, 605, 677, 677], "q = (0, 0, 1/2)": [34, 34, 36, 37, 71, 73, 93, 98, 99, 119, 132, 158, 163, 172, 177, 223, 252, 276, 336, 347, 349, 394, 400, 436, 478, 558, 568, 648, 666, 679]}, "dispersion_cm-1": {"(ζ, 0, 0)": {"ζ = 0": [0, 0, 0, 33, 68, 86, 86, 96, 109, 117, 122, 137, 149, 164, 179, 219, 257, 262, 318, 329, 387, 401, 424, 454, 465, 522, 568, 649, 654, 675], "ζ = 1/4*": [16, 17, 25, 49, 61, 90, 91, 99, 112, 114, 123, 135, 145, 161, 174, 220, 253, 267, 328, 330, 379, 406, 423, 453, 466, 521, 568, 648, 655, 669], "ζ = 1/2": [6, 25, 31, 62, 68, 95, 99, 106, 110, 115, 126, 127, 139, 161, 165, 221, 252, 269, 331, 340, 370, 416, 416, 453, 466, 521, 567, 647, 656, 661]}, "(0, ζ, 0)": {"ζ = 0": [0, 0, 0, 68, 86, 86, 93, 108, 109, 117, 120, 137, 145, 164, 179, 219, 255, 262, 318, 359, 387, 404, 454, 465, 513, 556, 568, 621, 649, 675], "ζ = 1/6*": [-21, 25, 59, 69, 75, 85, 91, 96, 115, 132, 144, 157, 164, 170, 177, 218, 246, 253, 318, 353, 382, 383, 457, 461, 503, 528, 594, 604, 667, 673], "ζ = 1/4*": [-8, 42, 52, 71, 81, 85, 91, 102, 127, 137, 151, 171, 174, 181, 182, 216, 233, 248, 317, 342, 373, 379, 444, 452, 501, 520, 598, 602, 673, 675], "ζ = 1/2": [29, 29, 79, 79, 95, 95, 113, 113, 125, 125, 166, 166, 193, 193, 209, 209, 232, 232, 313, 313, 369, 369, 418, 418, 513, 513, 598, 598, 677, 677]}, "(0, 0, ζ)": {"ζ = 0": [0, 0, 0, 33, 75, 86, 86, 96, 109, 117, 137, 140, 164, 172, 179, 219, 262, 296, 318, 329, 359, 387, 407, 454, 465, 559, 568, 649, 671, 675], "ζ = 1/4*": [15, 23, 33, 41, 63, 78, 91, 97, 109, 114, 135, 150, 165, 171, 178, 220, 258, 282, 332, 333, 357, 390, 404, 443, 473, 558, 568, 649, 668, 677], "ζ = 1/2": [34, 34, 36, 37, 71, 73, 93, 98, 99, 119, 132, 158, 163, 172, 177, 223, 252, 276, 336, 347, 349, 394, 400, 436, 478, 558, 568, 648, 666, 679]}}, "density_of_states": {"bin_width_cm-1": 40, "percent_of_modes": [6, 10, 13, 9, 11, 8, 3, 1, 6, 7, 5, 4, 4, 1, 4, 3, 6, 1], "percent_imaginary": 0.7}, "mean_frequency_cm-1": null, "zero_point_energy_meV_per_atom": null, "vibrational_entropy_J_per_K_mol_atoms": null, "isochoric_heat_capacity_J_per_K_mol_atoms": null}, "structure": {"cell": {"a": 5.238, "b": 3.945, "c": 7.407, "beta": 96}, "sites": [["Cd", "2e", 0.2077, 0.25, 0.4179], ["Sb", "2e", 0.1992, 0.25, 0.8881], ["O", "2e", 0.9512, 0.25, 0.0878], ["O", "2e", 0.9723, 0.25, 0.6606], ["F", "2e", 0.6032, 0.25, 0.3662]], "relaxed_in": "r²SCAN+rVV10", "starting_structure": "a calculated one from the Alexandria database"}, "ground_state": {"method": "r²SCAN+rVV10", "program": "our DFT code", "energy_above_hull_meV_per_atom": 11, "magnetic_order": "none"}, "notes_on_the_results": {"notes": ["There are imaginary modes at 2 of the 8 wavevectors that were calculated. The lowest calculated mode is 32i cm⁻¹ at q = (1/2, 0, 1/2). It has 71% of its kinetic energy on F and 20% on Cd, and moves the atoms mostly along b. F moves furthest. So the crystal would distort at 0 K, unless zero-point motion prevents it. Heat can make such a structure stable, which harmonic phonons can't show.", "The sums over the modes don't count as values, since they need every mode to be real. With every imaginary mode, which is 0.7% of all, taken as a real one of the same size, the sums over the zone give a mean frequency of 272 cm⁻¹, a zero-point energy of 50.6 meV per atom, and at 298 K an entropy of 29.2 and a heat capacity of 20.8 J/(K·mol of atoms). The lowest gap in the spectrum runs from 296 to 313 cm⁻¹."]}, "run_times": {"this_property": ["Our DFT code, r²SCAN+rVV10 single point, 21 runs (10 atoms, 128 k-points): 22 to 45 s each on 4 vCPUs (Intel Xeon), summing to 11 min.", "Our DFT code, r²SCAN+rVV10 single point, 62 runs (20 atoms): from 9 s (64 k-points) to 41 s (4×4×4 k-mesh) on 16 vCPUs, summing to 19 min.", "Our DFT code, r²SCAN DFPT permittivity and Born charges with their ground state (10 atoms, 96 k-points, further k-points of its own for the field's response): 11 s on 16 vCPUs (Intel Xeon).", "phonopy, phonon spectrum and thermal properties from given force constants (10 atoms): 4 s on 4 vCPUs (AMD EPYC).", "phonopy, phonon density of states from given force constants (10 atoms): 2 s on 4 vCPUs (AMD EPYC).", "phonopy, phonon dispersion from given force constants (10 atoms): 2 s on 4 vCPUs (AMD EPYC).", "Together these used 5.8 vCPU-hours."]}}